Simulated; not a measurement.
{"formula": "C4H8N2O", "space_group": "P2_1/c", "property": "Bader charges", "method": {"name": "r²SCAN+rVV10, with Bader's analysis of the density", "program": "our DFT code", "known_error": "In our tests on over 100 crystals, our DFT code's and VASP's mean charges of an element differed by 0.01 e in the median, and by about 0.3 e at most, in perchlorates, where our DFT code's match a calculation with all the electrons."}, "notes": ["Sites are numbered by element in the order of the structure's list, and are given only where an element's atoms differ by 0.05 e or more.", "A Bader charge is not an oxidation state: in a salt it's usually smaller, and in an alloy it also counts how the atoms share the space.", "Our own script averages the atoms' charges, and gives any maximum of the density on a bond between two like atoms of a non-metal or metalloid to those atoms.", "The remaining notes are on the crystal's structure and ground state.", "In a crystal of molecules, the gap in r²SCAN+rVV10 was typically 35 to 45% narrower than by G₀W₀ in our tests."], "caution": "The crystal's structure or ground state is in some doubt; see the notes after the results.", "values": {"mean_charges_e": {"C": 0.76, "H": 0.1, "O": -1.3, "N": -1.28}, "charges_of_unlike_sites_e": {"C1": 0.33, "C2": 1.97, "C3": 0.36, "C4": 0.36, "H1": 0.05, "H2": 0.04, "H3": 0.09, "H4": 0.03, "H5": 0.04, "H6": 0.51, "H7": 0.03, "H8": 0.05}, "mean_basin_volumes_Å3": {"C": 7.3, "H": 5.6, "O": 17.0, "N": 12.1}}, "structure": {"cell": {"a": 7.074, "b": 9.289, "c": 7.774, "beta": 115.51}, "sites": [["C", "4e", 0.199, 0.0197, 0.2523], ["C", "4e", 0.238, 0.6121, 0.0432], ["C", "4e", 0.287, 0.1361, 0.5717], ["C", "4e", 0.2957, 0.0751, 0.7593], ["H", "4e", 0.0651, 0.088, 0.1673], ["H", "4e", 0.1722, 0.2227, 0.5146], ["H", "4e", 0.1746, 0.5882, 0.6915], ["H", "4e", 0.1577, 0.1078, 0.7788], ["H", "4e", 0.3391, 0.0652, 0.2462], ["H", "4e", 0.2616, 0.6514, 0.312], ["H", "4e", 0.4398, 0.1767, 0.5889], ["H", "4e", 0.4361, 0.1107, 0.882], ["O", "4e", 0.2038, 0.7351, 0.9742], ["N", "4e", 0.2248, 0.0119, 0.4461], ["N", "4e", 0.2973, 0.58, 0.2306]], "relaxed_in": "r²SCAN+rVV10", "starting_structure": "a measured one from the Crystallography Open Database"}, "ground_state": {"method": "r²SCAN+rVV10", "program": "our DFT code", "energy_above_hull_meV_per_atom": 118, "magnetic_order": "none"}, "notes_on_the_results": {"notes": ["The remaining notes are on the crystal's structure and ground state.", "Its volume ends 8% smaller and its cell's a ends 7% shorter than in the measured structure from which it began. The calculation leaves out thermal and zero-point expansion.", "Another structure of this formula, a measured one (COD 2218069) in space group Pnma, made of separate C₄H₈ON₂ molecules whose atoms are bonded differently, lies 31 meV per atom below the crystal."]}, "run_times": {"this_property": ["Our DFT code, r²SCAN+rVV10 single point with Bader charges (60 atoms, 90 k-points): 24 s on 16 vCPUs (AMD EPYC)."]}}